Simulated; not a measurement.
{"title": "Y dissolved in RhSi", "series": ["Guests in RhSi, on the Rh site", "Guests in RhSi, on the Si site", "Y in silicides, on a metal's site", "Y in silicides, on a non-metal's site"], "method": "Plane-wave PAW DFT in our DFT code, in a neutral periodic cell of the ideal crystal, of fixed size, at 0 K, with no zero-point energy or spin–orbit coupling. The learned potential PET-OMat-S 1.0 proposed starting structures, and gives none of the values. r²SCAN relaxed them with quicker settings: a 2×2×2 k-mesh, a smearing of 0.2 eV, coarser grids, larger cores for a host's late metals, and plane waves that fade out around 390 eV. r²SCAN's energies are single points at those structures, on a 6×6×5 mesh (interpolated from a coarser one) with that cutoff at 450 eV and a search for lower electronic and magnetic states, and are extrapolated from a smearing of 0.1 eV to none. PBEsol, RPBE and optB86b-vdW gave single points on the coarse mesh, with spin only where r²SCAN has moments and with those structures stretched to each one's own lattice, and take r²SCAN's correction for the mesh.", "definitions": "A solution energy is that of putting one guest atom in the crystal, and is positive where that costs energy. The guest comes from hexagonal close-packed Y. A removed host atom goes to a reservoir at either of two limits. Each is where the host meets that pure element (face-centred cubic Rh; diamond-cubic Si) or, if that comes first, where the other element's vacancies cost nothing. Each method has its own limits, which are named as in r²SCAN. These are outer bounds, which ignore antisites, the host's other compounds and any that the guest would form. A relaxation volume is by how much the defect would swell the crystal at a fixed shape (which the bulk modulus also assumes), from the cell's pressure. The strain energy is roughly what that swelling would take off the solution energy, and hasn't been taken off. A route's highest saddle includes the making of any vacancy, and so is its activation energy in equilibrium, along its easiest direction. Routes and sites that aren't listed aren't compared, and may be lower.", "known_errors": "These solution energies haven't been checked against measurements. In compounds, activation energies were on average 51% off the measured ones, and 9 of 10 were too high. That misses our mark for the values. In tests, a final mesh 1.6 times as dense moved 9 solution energies by 0.03 eV on average (0.9% of their size, and 0.06 eV at most). Cells of twice the size moved 15 solution energies by 0.05 eV on average (1.4% of their size, and 0.19 eV at most). VASP in our DFT code's place moved 9 solution energies by 0.01 eV on average (0.3% of their size, and 0.03 eV at most).", "doubts": ["Some of these results are doubtful; see the notes after them."], "host": {"name": "RhSi", "structure": "MnP type", "space_group": "Pnma (62)", "r²SCAN lattice constants, Å": [5.545, 3.092, 6.376], "r²SCAN bulk modulus, GPa": 218, "supercell": "96 sites, at least 11.26 Å from their images", "formation energy, eV per atom": {"r²SCAN": -0.85, "PBEsol": -0.88, "RPBE": -0.79, "optB86b-vdW": -0.78}, "r²SCAN mean Bader charges, e": {"Rh": -0.81, "Si": 0.81}, "r²SCAN chemical potentials, in eV from the pure elements'": {"Rh-rich": {"Rh": 0.0, "Si": -1.69}, "Si-rich": {"Rh": -1.69, "Si": 0.0}}}, "sites": {"on the Rh site": {"solution energy, eV": {"against pure Rh": {"r²SCAN": 2.77, "PBEsol": 2.68, "RPBE": 2.5, "optB86b-vdW": 2.35}, "Rh-rich": {"r²SCAN": 2.77, "PBEsol": 2.68, "RPBE": 2.5, "optB86b-vdW": 2.35}, "Si-rich": {"r²SCAN": 1.08, "PBEsol": 0.91, "RPBE": 0.92, "optB86b-vdW": 0.78}}, "agreement": "r²SCAN, PBEsol, RPBE and optB86b-vdW put its value against pure Rh from 2.35 to 2.77 eV, a spread of 15% of r²SCAN's value.", "in r²SCAN": {"guest's nearest atoms' distances, Å": {"Si": [2.68, 2.71, 2.71, 2.71, 2.71, 2.81], "Rh": [2.82, 2.82, 2.88, 2.9, 3.09, 3.09]}, "guest's Bader charge, e": 1.57, "guest's Bader volume, Å³": 12.5, "guest's moment, μB": 0.0, "relaxation volume, Å³": 15.4, "those distances in the perfect crystal, Å": {"Si": [2.41, 2.41, 2.42, 2.47, 2.51, 2.51], "Rh": [2.84, 2.84, 3.01, 3.01, 3.09, 3.09]}, "guest's distance from the site, Å": 0.28, "largest move of a host atom, Å": 0.47, "strain energy of the fixed cell, eV": 0.12, "atoms around the guest (x y z from it, Å)": "Si -2.04 0.00 -1.73; Si -1.02 -1.55 1.97; Si 1.96 -1.73 -0.72; Si 1.96 1.73 -0.71; Si -1.03 1.56 1.97; Si 1.00 0.00 2.62; Rh 0.00 -1.61 -2.32; Rh 0.00 1.61 -2.32; Rh -2.75 0.01 0.84; Rh 2.78 0.00 0.82; Rh 0.07 -3.07 0.31; Rh 0.07 3.07 0.31"}}, "on the Si site": {"solution energy, eV": {"against pure Si": {"r²SCAN": 1.94, "PBEsol": 2.18, "RPBE": 1.87, "optB86b-vdW": 1.72}, "Rh-rich": {"r²SCAN": 0.24, "PBEsol": 0.41, "RPBE": 0.29, "optB86b-vdW": 0.15}, "Si-rich": {"r²SCAN": 1.94, "PBEsol": 2.18, "RPBE": 1.87, "optB86b-vdW": 1.72}}, "agreement": "r²SCAN, PBEsol, RPBE and optB86b-vdW put its value against pure Si from 1.72 to 2.18 eV, a spread of 24% of r²SCAN's value.", "in r²SCAN": {"guest's nearest atoms' distances, Å": {"Rh": [2.62, 2.62, 2.63, 2.64, 2.64, 2.77], "Si": [2.89, 2.89, 3.18, 3.18, 3.35]}, "guest's Bader charge, e": 1.62, "guest's Bader volume, Å³": 12.7, "guest's moment, μB": 0.0, "relaxation volume, Å³": 14.7, "those distances in the perfect crystal, Å": {"Rh": [2.41, 2.41, 2.42, 2.47, 2.51, 2.51], "Si": [2.66, 2.66, 3.09, 3.09]}, "guest's distance from the site, Å": 0.24, "largest move of a host atom, Å": 0.34, "strain energy of the fixed cell, eV": 0.11, "atoms around the guest (x y z from it, Å)": "Rh 1.65 1.86 0.82; Rh 1.65 -1.87 0.82; Rh 1.70 -0.01 -2.00; Rh -1.28 1.81 1.45; Rh -1.27 -1.81 1.45; Rh -1.22 0.00 -2.49; Si -2.27 1.56 -0.88; Si -2.27 -1.56 -0.88; Si -0.17 3.17 -0.18; Si -0.16 -3.17 -0.18; Si 2.56 0.00 2.16; Si 0.57 1.59 3.02; Si 0.57 -1.59 3.02"}}}, "compared": {"Rh-rich": {"lowest of these sites": {"r²SCAN": "Si site", "PBEsol": "Si site", "RPBE": "Si site", "optB86b-vdW": "Si site"}, "each route's highest saddle over the guest on its lowest site, eV": {"by Rh vacancies": {"r²SCAN": 6.26, "PBEsol": 6.2, "RPBE": 5.74, "optB86b-vdW": 5.88}}}, "Si-rich": {"lowest of these sites": {"r²SCAN": "Rh site", "PBEsol": "Rh site", "RPBE": "Rh site", "optB86b-vdW": "Rh site"}, "each route's highest saddle over the guest on its lowest site, or in a pair with a vacancy where that lies lower, eV": {"by Rh vacancies": {"r²SCAN": 2.38, "PBEsol": 2.56, "RPBE": 2.19, "optB86b-vdW": 2.36}}, "such a pair's depth under the lowest site, with its vacancy paid for and with no clusters, eV": {"on Rh sites": {"r²SCAN": 0.34, "PBEsol": 0.4, "RPBE": 0.24, "optB86b-vdW": 0.24}}}}, "notes_on_the_results": {"doubts": ["In r²SCAN the guest and a vacancy on the Rh sites still attract by 0.51 eV when 4.2 Å apart. If that comes from the cell's size, that site's solution, binding and activation energies are off by up to as much.", "The route by Rh vacancies has doubts, which its own record lists."]}, "run_times": ["r²SCAN relaxation of the perfect supercell, in our DFT code (96 atoms): 36 s on 16 vCPUs (AMD EPYC).", "r²SCAN single points at the full cutoff, on the fine mesh with a search for lower electronic states, and on the coarse mesh, in our DFT code, 3 runs (96 atoms): 31 to 65 s each on one H100.", "single points in PBEsol, RPBE, optB86b-vdW, in our DFT code, 3 runs (96 atoms): 8 to 11 s each on one H100.", "relaxations of a reference crystal or molecule in each functional, in our DFT code, 8 runs (1 to 8 atoms): 6 to 69 s each on 8 vCPUs (AMD EPYC).", "a search for single sites' forms with the learned potential PET-OMat-S 1.0, which only proposes structures, 2 runs (96 atoms): 36 to 37 s each on 4 vCPUs (AMD EPYC).", "r²SCAN relaxations of one site, in our DFT code, 2 runs (96 atoms): 41 to 57 s each on 8 vCPUs (AMD EPYC 9755)."]}